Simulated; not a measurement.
{"formula": "KCa(CO3)F", "space_group": "P-6m2", "property": "band gap", "method": {"name": "HSE06, without phonons or spin–orbit coupling, but for the values that name the coupling", "program": "dft"}, "values": {"band_gap_eV": 6.17, "gap_type": "direct", "valence_top_at": "Γ", "conduction_bottom_at": "Γ", "least_direct_gap_eV": 6.17, "band_gap_with_spin_orbit_eV": 6.17}, "structure": {"cell": {"a": 5.079, "c": 4.457}, "sites": [["K", "1a", 0, 0, 0], ["Ca", "1d", "1/3", "2/3", 0.5], ["C", "1f", "2/3", "1/3", 0.5], ["O", "3k", 0.8127, 0.1873, 0.5], ["F", "1c", "1/3", "2/3", 0]], "relaxed_in": "r²SCAN", "starting_structure": "a measured one from the Crystallography Open Database"}, "ground_state": {"method": "r²SCAN", "program": "dft", "energy_above_hull_meV_per_atom": 0, "band_gap_eV": 4.97, "magnetic_order": "none"}, "notes_on_the_results": {"notes": ["The valence bands are as high at A, to within 0.01 eV.", "Spin–orbit coupling doesn't change the gap in r²SCAN on this structure, and so is taken not to change HSE06's."], "on_the_method": {"known_error": "In our tests on 19 crystals other than halides to which it gave over 6 eV, HSE06 missed the measured gap, mostly an edge of absorption, by 0.65 eV on average, and was usually too narrow."}}, "run_times": {"this_property": ["HSE06 single point with band energies (7 atoms, 80 k-points, bands at 1 k-point): 10 s on 16 vCPUs (AMD EPYC).", "r²SCAN+SOC single point with band energies (7 atoms, 5×5×5 k-mesh, with a search for the band edges over many further k-points): 9 s on 16 vCPUs (AMD EPYC).", "Together these used 5.1 vCPU-minutes.", "Of these, the runs added for a study of the band edges with spin–orbit coupling (methods run: r²SCAN+SOC) used 2.4 vCPU-minutes.", "A calculation may also rest on runs that weren't added for it."]}}